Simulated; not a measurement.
{"material": "amorphous SiO₂/largely crystalline HfO₂ with an oxide layer of 50% Nb and 50% Sc", "family": "dipole layers between amorphous silica and largely crystalline hafnia", "design": {"dopant": "Sc", "codopant": "Nb", "share": 50}, "added_cations_1e14_per_cm2": {"Nb": 3.63, "Sc": 3.63}, "method": "Learned potentials made this structure. NEP89 quenched the two films, and PET-MAD relaxed them, and then, with every mass set to 25 u, melted the middle of the stack at 5000 K, held it at 3200 K for 4.5 ps, cooled it to 1400 K in 9 ps and then to 100 K, and relaxed it. r²SCAN at 500 eV (PAW, Γ point, dipole correction) then relaxed it for up to 12 steps, towards 0.12 eV/Å. Atoms tagged 0 stayed where the potentials put them, and those tagged 2 moved as one body. The undoped stacks' and crystalline oxides' values were calculated beforehand in the DFT code, with the same PAW files. A threshold shift is the vacuum step of a blank, which is the same stack with a layer of HfO₂, less this stack's.", "check_against_measurements": "This method missed its check: for six elements, differences between mean shifts were 0.32 V off, where 0.25 was allowed and predicting no change gives 0.44. That supports a large change's direction, and not its size. The other quantities are unchecked. No measured shift was compared for Nb. Measured with Sc alone, in other stacks: −0.05 V for a whole film of its oxide, with fixed charge taken out (Adachi et al., ECS Transactions 11(4), 157, 2007).", "limits": "There is no silicon channel, gate metal or fixed charge, and the layer was put at the interface by hand. The potentials have no explicit long-range electrostatics. PET-MAD's energies favour large dipoles more than r²SCAN's do, so it probably exaggerates differences between layers. The slab's free faces can set its gap. The melt's height is fixed by an assumed volume for each oxide, which the added thickness mostly repeats.", "note": "This is one small glass. Its step scatters from glass to glass by 0.6 to 1.2 V, depending on the layer, so only the mean of many is a prediction. A state's shares are as the DFT code divides it among the atoms, and another division would give other shares.", "zero_of_the_shifts": "The blank only adds HfO₂ to HfO₂, which should shift nothing, yet its vacuum step lies 0.26 ± 0.05 V from that of the stack with no layer, for an unknown cause. So the zero of these shifts is unsure by about that much, and those from the blank were mostly more negative than the measured ones. This layer's mean shift is negative from the blank and positive from the stack with no layer, so the calculation doesn't show which way it moves a threshold.", "threshold_shift_of_all_cells_V": {"mean": -0.1, "standard_error": 0.065, "cells": 128, "mean_from_the_stack_with_no_layer": 0.164}, "r2SCAN": {"vacuum_step_hafnia_less_silica_eV": -1.71, "slab_gap_eV": 3.274, "highest_filled_state_shares": {"O": 0.94, "Si": 0.02, "Hf": 0.0, "Nb": 0.02, "Sc": 0.02}, "lowest_empty_state_shares": {"O": 0.32, "Si": 0.0, "Hf": 0.05, "Nb": 0.61, "Sc": 0.02}, "threshold_shift_V": -0.112, "largest_force_left_eV_per_angstrom": 0.086, "dopants": {"Nb": {"effective_coordination_number": 4.49, "oxygen_bond_angstrom": 1.889, "share_of_its_oxygens_on_Si": 0.0, "share_of_its_oxygens_on_Hf": 0.59}, "Sc": {"effective_coordination_number": 4.83, "oxygen_bond_angstrom": 2.036, "share_of_its_oxygens_on_Si": 0.22, "share_of_its_oxygens_on_Hf": 0.44}}, "Si_O_Si_bridges": 45, "oxygens_on_one_Si": 6, "O_O_bonds": 0}, "structure_from_the_learned_potentials": {"cell_angstrom": [10.5, 10.5, 29.0], "elements": "O O Si O O O O O O Si Si Si Si O O Si O Si O O O Si Si O O Si O O Si O O O O Si O Si Si O O Si O O O O O O O O Si O O O Si O O O O Si Si Si Si O Si Si O O O O O Si O O Hf O O Hf O Hf Hf O O O Hf Hf O O Hf O Hf O Hf O O O Hf O Hf O O O O O Hf O O O O O O O O O O O O O O O O Hf O O Hf Hf O O O Hf O O Hf Hf O O O Hf O O Hf Hf O Hf Hf Hf O O O O Nb O O Sc Sc O O O O Nb O Sc Sc Nb O Nb O O O O", "tags": "110010010100100011101110111010101001111001101001011001010110000100111010212121212121211122222212111112212222111211112111111211222211222212212122111111111111111111111111", "positions_angstrom": [[1.794, 2.09, 13.107], [4.289, 8.781, 9.787], [0.344, 5.976, 6.14], [9.718, 9.804, 5.328], [3.029, 2.181, 8.597], [4.152, 6.838, 7.826], [7.251, 0.693, 5.212], [8.163, 4.861, 11.687], [0.529, 8.757, 7.447], [6.61, 9.816, 11.324], [0.458, 9.596, 8.819], [3.5, 6.407, 6.399], [4.189, 5.618, 10.914], [6.832, 5.11, 6.69], [0.654, 3.058, 7.871], [5.507, 4.121, 6.558], [6.781, 10.212, 9.723], [9.184, 8.637, 11.165], [7.866, 5.546, 9.082], [6.113, 8.684, 7.832], [1.317, 2.354, 10.403], [4.196, 3.143, 9.242], [7.496, 5.89, 10.615], [4.323, 5.068, 5.942], [10.452, 8.424, 12.19], [1.059, 9.58, 12.608], [3.953, 5.03, 12.408], [5.189, 3.599, 8.066], [1.415, 2.023, 8.839], [5.562, 2.706, 5.686], [5.832, 5.894, 10.716], [8.28, 10.356, 7.416], [5.79, 0.527, 12.036], [6.818, 10.139, 8.099], [4.544, 0.043, 5.296], [0.786, 1.966, 11.876], [4.96, 4.484, 13.543], [5.935, 8.485, 11.926], [9.667, 9.155, 9.696], [5.759, 1.071, 5.849], [3.595, 9.379, 7.446], [3.144, 6.856, 10.825], [5.024, 2.443, 10.446], [9.48, 6.137, 7.069], [3.149, 3.159, 19.923], [8.721, 3.647, 7.42], [3.735, 7.748, 5.437], [1.717, 8.975, 9.657], [0.486, 8.895, 5.812], [9.986, 2.913, 12.037], [8.271, 7.281, 10.987], [1.92, 6.02, 6.617], [4.563, 8.34, 8.25], [7.458, 2.427, 11.582], [1.916, 9.595, 5.368], [3.624, 4.531, 9.855], [0.292, 7.362, 5.243], [2.913, 8.447, 10.611], [5.887, 2.104, 11.77], [8.717, 0.44, 5.944], [3.476, 9.358, 5.818], [0.119, 4.393, 5.661], [10.071, 3.192, 6.655], [8.495, 3.411, 12.344], [9.642, 1.796, 5.942], [0.574, 0.648, 8.443], [2.542, 9.131, 12.047], [0.441, 0.368, 11.824], [5.408, 2.935, 13.105], [8.234, 5.179, 7.557], [8.178, 9.73, 11.811], [5.866, 0.78, 7.446], [6.613, 5.928, 22.261], [5.078, 8.195, 18.086], [4.864, 7.042, 21.97], [4.848, 9.619, 19.679], [6.612, 4.555, 23.733], [4.822, 4.283, 19.617], [1.366, 3.265, 23.361], [6.597, 8.325, 20.079], [3.115, 4.556, 23.732], [4.784, 0.429, 18.081], [8.364, 8.515, 23.357], [4.657, 2.406, 15.808], [1.367, 9.77, 21.774], [8.038, 5.757, 18.219], [8.436, 4.288, 19.596], [10.18, 5.637, 19.897], [3.113, 5.928, 22.258], [3.113, 9.805, 23.733], [10.114, 0.682, 22.257], [10.114, 4.558, 23.734], [3.114, 2.115, 23.788], [6.614, 7.365, 23.786], [1.268, 9.352, 19.665], [1.365, 4.519, 21.777], [8.505, 2.295, 15.644], [10.203, 5.562, 16.805], [6.574, 9.772, 16.623], [4.747, 2.919, 17.903], [8.454, 2.928, 17.884], [8.362, 4.52, 21.778], [8.364, 3.264, 23.361], [3.121, 5.734, 20.088], [10.114, 2.116, 23.785], [3.113, 7.364, 23.784], [4.864, 1.793, 21.97], [10.114, 7.368, 23.785], [6.584, 0.417, 20.045], [5.004, 8.147, 14.902], [8.002, 8.207, 18.01], [8.362, 9.769, 21.773], [10.063, 0.388, 20.125], [9.959, 8.396, 19.785], [1.201, 9.874, 14.225], [2.316, 5.23, 17.787], [8.363, 7.044, 21.969], [3.176, 0.419, 20.134], [6.572, 5.666, 20.196], [6.638, 1.685, 18.336], [2.852, 1.785, 16.378], [6.612, 3.171, 19.71], [10.171, 1.668, 18.439], [6.614, 0.679, 22.26], [1.333, 0.28, 18.262], [1.324, 2.882, 18.235], [10.113, 9.808, 23.727], [1.365, 8.515, 23.357], [4.864, 9.766, 21.776], [1.365, 1.796, 21.97], [8.34, 9.574, 19.665], [1.391, 4.346, 19.633], [4.865, 4.517, 21.775], [6.615, 2.115, 23.786], [6.614, 9.806, 23.732], [4.864, 8.512, 23.359], [3.075, 8.868, 16.793], [8.364, 1.796, 21.969], [3.114, 0.679, 22.261], [3.247, 7.06, 18.368], [1.364, 7.045, 21.968], [2.99, 1.669, 18.479], [10.113, 5.93, 22.261], [4.865, 3.264, 23.359], [1.161, 3.751, 15.08], [1.319, 7.702, 18.247], [4.613, 0.494, 15.064], [5.031, 5.771, 18.21], [6.581, 6.946, 18.715], [10.069, 3.126, 19.915], [6.132, 5.552, 13.717], [1.394, 1.756, 14.99], [9.816, 7.059, 18.182], [10.017, 8.67, 16.569], [7.876, 8.095, 14.729], [3.164, 8.42, 19.855], [10.302, 1.734, 16.308], [1.332, 5.218, 16.11], [4.242, 4.128, 14.966], [6.321, 7.493, 13.56], [1.356, 8.607, 15.811], [4.776, 9.474, 16.099], [8.397, 0.423, 18.112], [8.299, 9.316, 15.979], [8.377, 3.318, 13.981], [6.603, 2.084, 16.282], [1.773, 6.776, 15.215], [8.492, 0.401, 15.016]]}, "structure_after_r2SCAN": {"cell_angstrom": [10.5, 10.5, 29.0], "elements": "O O Si O O O O O O Si Si Si Si O O Si O Si O O O Si Si O O Si O O Si O O O O Si O Si Si O O Si O O O O O O O O Si O O O Si O O O O Si Si Si Si O Si Si O O O O O Si O O Hf O O Hf O Hf Hf O O O Hf Hf O O Hf O Hf O Hf O O O Hf O Hf O O O O O Hf O O O O O O O O O O O O O O O O Hf O O Hf Hf O O O Hf O O Hf Hf O O O Hf O O Hf Hf O Hf Hf Hf O O O O Nb O O Sc Sc O O O O Nb O Sc Sc Nb O Nb O O O O", "tags": "110010010100100011101110111010101001111001101001011001010110000100111010212121212121211122222212111112212222111211112111111211222211222212212122111111111111111111111111", "positions_angstrom": [[1.694, 2.137, 12.974], [4.273, 8.806, 9.777], [0.344, 5.976, 6.14], [9.718, 9.804, 5.328], [3.026, 2.16, 8.534], [4.152, 6.838, 7.826], [7.251, 0.693, 5.212], [8.172, 4.972, 11.618], [0.529, 8.757, 7.447], [6.581, 9.886, 11.296], [0.458, 9.596, 8.819], [3.5, 6.407, 6.399], [4.127, 5.638, 10.794], [6.832, 5.11, 6.69], [0.654, 3.058, 7.871], [5.507, 4.121, 6.558], [6.757, 10.281, 9.71], [9.122, 8.694, 11.118], [7.839, 5.584, 9.053], [6.113, 8.684, 7.832], [1.311, 2.444, 10.332], [4.133, 3.17, 9.193], [7.446, 5.961, 10.557], [4.323, 5.068, 5.942], [10.392, 8.459, 12.129], [0.994, 9.628, 12.496], [3.856, 4.962, 12.237], [5.189, 3.599, 8.066], [1.42, 2.016, 8.796], [5.562, 2.706, 5.686], [5.779, 5.938, 10.674], [8.28, 10.356, 7.416], [5.75, 0.576, 12.03], [6.818, 10.139, 8.099], [4.544, 0.043, 5.296], [0.698, 1.997, 11.742], [4.748, 4.514, 13.483], [5.884, 8.549, 11.834], [9.632, 9.175, 9.654], [5.759, 1.071, 5.849], [3.595, 9.379, 7.446], [3.105, 6.887, 10.797], [4.822, 2.504, 10.501], [9.48, 6.137, 7.069], [2.864, 3.272, 19.604], [8.721, 3.647, 7.42], [3.735, 7.748, 5.437], [1.699, 8.982, 9.659], [0.486, 8.895, 5.812], [9.817, 2.832, 11.88], [8.174, 7.37, 10.931], [1.92, 6.02, 6.617], [4.563, 8.34, 8.25], [7.224, 2.628, 11.543], [1.916, 9.595, 5.368], [3.553, 4.601, 9.697], [0.292, 7.362, 5.243], [2.901, 8.477, 10.599], [5.713, 2.151, 11.792], [8.717, 0.44, 5.944], [3.476, 9.358, 5.818], [0.119, 4.393, 5.661], [10.071, 3.192, 6.655], [8.398, 3.494, 12.233], [9.642, 1.796, 5.942], [0.574, 0.648, 8.443], [2.502, 9.157, 12.034], [0.42, 0.387, 11.642], [5.177, 2.886, 13.2], [8.234, 5.179, 7.557], [8.148, 9.807, 11.78], [5.866, 0.78, 7.446], [6.329, 6.036, 21.924], [4.835, 8.302, 17.768], [4.58, 7.15, 21.633], [4.564, 9.715, 19.349], [6.328, 4.663, 23.396], [4.535, 4.392, 19.276], [1.082, 3.373, 23.024], [6.322, 8.424, 19.775], [2.831, 4.664, 23.395], [4.495, 0.491, 17.737], [8.081, 8.623, 23.02], [4.4, 2.404, 15.43], [1.083, 9.878, 21.437], [7.754, 5.858, 17.903], [8.16, 4.39, 19.269], [9.898, 5.752, 19.588], [2.829, 6.036, 21.922], [2.83, 9.913, 23.396], [9.83, 0.79, 21.92], [9.83, 4.666, 23.397], [2.83, 2.223, 23.451], [6.33, 7.472, 23.449], [0.993, 9.433, 19.336], [1.082, 4.627, 21.44], [8.248, 2.355, 15.431], [9.972, 5.572, 16.6], [6.294, 9.863, 16.257], [4.494, 2.984, 17.609], [8.166, 3.014, 17.591], [8.078, 4.628, 21.441], [8.081, 3.372, 23.024], [2.841, 5.841, 19.764], [9.83, 2.224, 23.448], [2.829, 7.472, 23.446], [4.58, 1.901, 21.634], [9.83, 7.475, 23.448], [6.298, 0.523, 19.708], [4.777, 8.108, 14.638], [7.707, 8.315, 17.694], [8.078, 9.877, 21.436], [9.777, 0.48, 19.799], [9.673, 8.497, 19.455], [1.023, 9.991, 14.1], [2.08, 5.315, 17.469], [8.08, 7.152, 21.632], [2.91, 0.521, 19.809], [6.281, 5.774, 19.87], [6.327, 1.806, 18.035], [2.607, 1.866, 16.097], [6.333, 3.292, 19.401], [9.906, 1.76, 18.153], [6.33, 0.787, 21.923], [1.075, 0.358, 17.947], [1.052, 2.978, 17.918], [9.829, 9.916, 23.39], [1.081, 8.623, 23.02], [4.58, 9.874, 21.439], [1.082, 1.904, 21.633], [8.057, 9.674, 19.33], [1.121, 4.47, 19.291], [4.581, 4.625, 21.438], [6.331, 2.222, 23.45], [6.331, 9.914, 23.395], [4.581, 8.62, 23.022], [2.838, 8.812, 16.495], [8.08, 1.903, 21.632], [2.83, 0.787, 21.924], [2.982, 7.16, 18.01], [1.08, 7.152, 21.631], [2.728, 1.78, 18.17], [9.829, 6.038, 21.924], [4.581, 3.372, 23.022], [0.779, 3.761, 14.799], [1.036, 7.799, 17.917], [4.261, 0.478, 14.729], [4.765, 5.873, 17.875], [6.304, 7.052, 18.404], [9.796, 3.239, 19.597], [5.982, 5.492, 13.662], [1.123, 1.738, 14.793], [9.53, 7.146, 17.867], [9.73, 8.763, 16.33], [7.705, 8.14, 14.485], [2.889, 8.519, 19.506], [10.028, 1.755, 16.076], [1.057, 5.222, 15.802], [3.903, 4.242, 14.842], [6.175, 7.44, 13.392], [1.069, 8.615, 15.618], [4.512, 9.486, 15.774], [8.113, 0.507, 17.765], [8.045, 9.427, 15.698], [8.273, 3.467, 13.853], [6.316, 2.131, 15.974], [1.408, 6.811, 14.91], [8.244, 0.493, 14.706]]}, "run_times": ["melt and quench of 2 cells with the learned potential PET-MAD, 64 runs (168 atoms): 2,104 to 5,550 s each on 4 vCPUs (AMD EPYC, Intel Xeon).", "r²SCAN relaxation, 128 runs (168 atoms): 101 to 1,248 s each on 16 vCPUs (AMD EPYC, Intel Xeon).", "HSE06 single point, 4 runs (168 atoms): 422 to 907 s each on 16 vCPUs (AMD EPYC, Intel Xeon)."]}